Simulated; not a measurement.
{"formula": "V12Co3Ni", "space_group": "Pmmm", "property": "plasma frequency and Fermi velocity", "method": {"name": "r²SCAN", "program": "The DFT code and BoltzTraP2 26.3.1", "known_error": "In our tests on 28 metals, its plasma frequencies missed the measured ones by 13% in the median and were mostly too high, most of all in the magnets Fe and FeSn, at 1.7 and 2.6 times the measured."}, "notes": ["BoltzTraP2 interpolated the bands from 3375 irreducible k-points. The sums over the Fermi surface are at 300 K, without spin–orbit coupling. The plasma frequency is Drude's, unscreened. All electrons are taken to have one mean free path λ, which isn't calculated. Correlations that make electrons heavier are left out.", "The remaining notes are on the crystal's structure and ground state.", "r²SCAN puts the magnetic metals Cr, Fe and Co too low in energy beside many of their compounds, so one that has been made can seem unstable, most of all where that element is among its competing phases."], "values": {"plasma_frequency_eV": 2.75, "rms_fermi_velocity_1e5_m_per_s": 2.29, "resistivity_times_mean_free_path_1e-16_ohm_m2": 16.4, "lowest_plasma_frequency_eV": 2.66, "highest_plasma_frequency_eV": 2.83, "resistivity_times_mean_free_path_along_best_axis_1e-16_ohm_m2": 15.2, "resistivity_times_mean_free_path_along_worst_axis_1e-16_ohm_m2": 17.6}, "structure": {"cell": {"a": 4.62, "b": 4.621, "c": 9.238}, "sites": [["V", "2m", 0, 0.2502, 0], ["V", "2n", 0, 0.2487, 0.5], ["V", "2s", 0.5, 0, 0.1248], ["V", "2s", 0.5, 0, 0.3744], ["V", "4x", 0.2496, 0.5, 0.2484], ["Co", "1f", 0.5, 0.5, 0], ["Co", "2q", 0, 0, 0.2505], ["Ni", "1h", 0.5, 0.5, 0.5]], "relaxed_in": "r²SCAN", "starting_structure": "a guess, made by putting other elements into another crystal's structure, and relaxing or resizing it with learned potentials"}, "ground_state": {"method": "r²SCAN", "program": "dft", "energy_above_hull_meV_per_atom": 2, "magnetic_order": "none"}, "notes_on_the_results": {"notes": ["The plasma frequency is 2.83 eV along a, 2.74 along b and 2.66 along c, with a root mean square of 2.75. On their own k-mesh, these sums have 0.68 states per eV and atom at the Fermi level.", "The resistivity times λ is 15.2 × 10⁻¹⁶ Ω m² along a, 16.5 along b and 17.6 along c, with a harmonic mean of 16.4."]}, "run_times": {"this_property": ["r²SCAN single point with band energies, 14 runs (16 atoms, 216 k-points): from 17 s (bands at 183 k-points) to 44 s (bands at 452 k-points) on 16 vCPUs, summing to 6.5 min.", "BoltzTraP2, band interpolation and Boltzmann transport, 4 runs (16 atoms, 14 bands): from 5 s (80 irreducible k-points) to 12 s (1,226 irreducible k-points) on 4 vCPUs (AMD EPYC), summing to 27 s.", "BoltzTraP2, band interpolation and Boltzmann transport (16 atoms, 14 bands, 3,375 irreducible k-points): 50 s on 32 vCPUs (AMD EPYC).", "Together these used 2.2 vCPU-hours."]}}